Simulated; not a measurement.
{"formula": "Hg2MnTe3", "space_group": "P3m1", "property": "altermagnetism and spin splitting", "method": {"name": "r²SCAN+rVV10", "program": "dft", "known_error": "Its classing of a given order agreed with a second analysis for all 137 antiferromagnets in our tests, so it is as sure as the calculated order and structure."}, "notes": ["These values belong to the calculated collinear order, which may well not be the real one, and another order would have others.", "The values leave out spin–orbit coupling.", "The remaining notes are on the crystal's structure and ground state.", "A non-collinear magnetic order, of which none was calculated, may be lower.", "The ground state's two gaps alone don't show whether spin–orbit coupling has inverted the bands.", "r²SCAN+rVV10 can choose the wrong magnetic order, or give one to a crystal that really has none."], "caution": "The crystal's structure or ground state is in some doubt; see the notes after the results.", "structure": {"cell": {"a": 4.565, "c": 11.102}, "sites": [["Hg", "1a", 0, 0, 0], ["Hg", "1b", "1/3", "2/3", 0.3419], ["Mn", "1c", "2/3", "1/3", 0.6654], ["Te", "1a", 0, 0, 0.2533], ["Te", "1b", "1/3", "2/3", 0.5972], ["Te", "1c", "2/3", "1/3", 0.9101]], "relaxed_in": "r²SCAN+rVV10", "starting_structure": "a calculated one from the Materials Project"}, "values": {"is_altermagnet": false, "largest_spin_moment_within_a_sphere_μB": 4.36}, "ground_state": {"method": "r²SCAN+rVV10", "program": "dft", "energy_above_hull_meV_per_atom": 17, "magnetic_order": "antiferromagnetic"}, "notes_on_the_results": {"notes": ["In the calculated order, spins are opposed in 2/3 of the Mn–Mn pairs at 4.56 Å. The real crystal's pattern can be another.", "It isn't an altermagnet, since a translation takes one spin's atoms to the other's, which makes the two spins' bands the same at every k-point. None of the orders that were searched is one.", "The remaining notes are on the crystal's structure and ground state.", "In its magnetic order, a distortion strains the crystal by up to 0.3% and shifts atoms by up to 0.02 Å, which is averaged out in the structure that is given.", "Calculated moments can open a gap as narrow as this crystal's in one that is really a metal, as r²SCAN's do in TaSe₂, though a real gap may also be wider."]}}